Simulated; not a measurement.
{"formula": "Mg2FeWO6", "space_group": "P2_1/c", "property": "refractive index and optical absorption", "method": {"name": "r²SCAN+U by independent particles, moved to HSE06's gap, without excitons, local fields, phonons or spin–orbit coupling", "program": "dft", "known_error": "We have no test on magnets, and in our tests on 54 other crystals with direct gaps over 1.2 eV, it missed the refractive index measured below the gap by 3% on average."}, "notes": ["Those differ slightly, which adds to the error of any difference between the runs, and can by itself fail a check.", "In a magnet one shift for all transitions is crude, and those within an ion's own shell, which colour many such crystals, are missing. If p, d or f levels of W form a band edge, spin–orbit coupling mixes them, which can brighten a weak or forbidden transition, though not one that parity forbids, and can shrink the spread between polarisations.", "Spin–orbit coupling, which is left out, narrows the band gap by an estimated 0.07 eV, and may move the onsets by as much.", "The onsets share the error of HSE06's gap. In our tests on 44 magnetic insulators of 3d metals, HSE06 missed the measured gap, mostly an edge of absorption, by 0.7 eV on average, and was usually too wide.", "The remaining notes are on the crystal's structure and ground state.", "In our tests on oxides, the gap in r²SCAN with a U missed measured ones by 0.5 eV on average, and was about as often too wide as too narrow.", "r²SCAN+U can choose the wrong magnetic order, or give one to a crystal that really has none."], "caution": "The crystal's structure or ground state is in some doubt; see the notes after the results.", "structure": {"cell": {"a": 5.136, "b": 5.269, "c": 9.315, "beta": 123.26}, "sites": [["Mg", "4e", 0.2281, 0.0417, 0.7265], ["Fe", "2a", 0, 0, 0], ["W", "2d", 0.5, 0, 0.5], ["O", "4e", 0.147, 0.0982, 0.2771], ["O", "4e", 0.2257, 0.6765, 0.0444], ["O", "4e", 0.438, 0.2051, 0.0984]], "relaxed_in": "r²SCAN+U (U = 2.5 eV on Fe and 3 eV on W)", "starting_structure": "a calculated one from the Materials Project"}, "values": {"refractive_index_at_long_wavelengths": 2.2, "electronic_permittivity": 4.85, "refractive_index_at_589_nm": 2.35, "refractive_index_at_589_nm_by_polarisation": {"at 54° from c": 2.3, "at 21° from a": 2.35, "along b": 2.39}, "birefringence_at_long_wavelengths": 0.057, "birefringence_at_589_nm": 0.083, "abbe_number": null, "onset_of_direct_absorption_at_1_per_μm_eV": 2.45, "onset_above_band_gap_eV": 0.11, "onset_of_direct_absorption_at_10_per_μm_eV": 3.44, "direct_absorption_at_589_nm_per_μm": 0, "efficiency_of_an_ideal_solar_cell_0.5_μm_thick_by_direct_absorption_percent": 13.3}, "ground_state": {"method": "r²SCAN+U", "program": "dft", "energy_above_hull_meV_per_atom": 67, "magnetic_order": "antiferromagnetic"}, "notes_on_the_results": {"notes": ["Every transition is moved up by 0.36 eV, which makes the least direct gap 2.35 eV, as in HSE06. That is also its band gap.", "The transition across r²SCAN+U's least direct gap is weak: its Kane energy 2|p|²/m is 0.05 eV, as a mean over polarisations. The first transition at that point whose mean Kane energy is 1 eV or more lies 1.90 eV higher.", "Some polarisation reaches 1 per μm at 2.38 eV, and at 2.53 eV all of them do, a spread of 0.16 eV. The first polarisation lies along b and the last at 16° from c, 90° apart.", "Up to 9 eV, the mean ε₂, smoothed, has peaks of 0.80 at 2.7 eV, 2.4 at 3.6 eV and 6.4 at 5.3 eV.", "The mean index rises by 0.2166 from 656 to 486 nm, for an Abbe number of 6.2, which doesn't count, since the crystal absorbs at or near those wavelengths.", "Sunlight (AM1.5G) offers 8.3 mA/cm² above the band gap of 2.34 eV, of which a film 500 nm thick on a mirror, with no reflection at its front, absorbs 7.1. With only the radiative loss of a perfect absorber with that gap, a film's efficiency would be 13.3%.", "The remaining notes are on the crystal's structure and ground state.", "Another structure of this formula, one from the Materials Project in space group P1, lies 37 meV per atom below the crystal.", "The lowest calculated mixture of competing phases rests on the fitted energy of Fe, with which that metal's compounds are usually off by 0.1 eV for each of its atoms, and seldom by over 0.3. Alloys and other metal-rich compounds of Fe are left out in r²SCAN+U, and one of them might lower the mixture."]}, "run_times": {"this_property": ["HSE06 single point (40 atoms, 16 k-points, spin-polarised): 2.1 min on 16 vCPUs (AMD EPYC).", "PBEsol+U single point, 2 runs (40 atoms, 9 k-points, spin-polarised): 15 to 17 s each on 4 vCPUs (AMD EPYC).", "PBEsol+U search for the lowest filling of the orbitals (40 atoms, 9 k-points, spin-polarised, light settings): 97 s on 4 vCPUs (AMD EPYC).", "HSE06 single point (40 atoms, 16 k-points, spin-polarised): 14 min on 16 vCPUs (AMD EPYC).", "r²SCAN+U single point with independent-particle optics, 2 runs (40 atoms, 96 k-points, spin-polarised): 99 s (1 k-point for the optics, 93 empty bands) and 73 min (140 empty bands) on 16 vCPUs (AMD EPYC).", "Together these used 24 vCPU-hours."]}}